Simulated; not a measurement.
{"formula": "AgNb2PS10", "space_group": "C2/c", "property": "surface energy and band edges", "of": {"face": "(1 0 0)", "termination": "S, with 2 S at 0.08 Å beneath it as cut"}, "method": {"name": "r²SCAN+rVV10 on a slab, with HSE06 for the band edges that are marked so", "program": "dft", "known_error": "In our tests on ten faces, ionisation energies were on average 0.4 eV off in HSE06 and 0.8 in r²SCAN, and up to 1.1 and 1.7 too low (MgO), and seven faces' affinities 0.3 and 0.4 eV off on average, and up to 0.9 and 1.2; the surface energy is untested."}, "notes": ["Layers, chains or molecules can stay where the learned potential left them, with forces under the limit, so the outer atoms' moves are unsure.", "The cut breaks no bond between nearest neighbours.", "The slab is bare and stoichiometric. A learned potential (PET-OMat) chose its cut and starting positions, from which r²SCAN+rVV10 relaxed it, with its middle held. A reconstruction may have been missed.", "The remaining notes are on the crystal's structure and ground state.", "r²SCAN+rVV10 puts Cu's and Ag's filled d levels too high, so such a compound's gap is typically 0.6 to 1.1 eV too narrow, and can close."], "structure": {"cell": {"a": 24.162, "b": 7.727, "c": 12.95, "beta": 95.42}, "sites": [["Ag", "8f", 0.055, 0.0227, 0.0871], ["Nb", "8f", 0.1375, 0.4348, 0.2127], ["Nb", "8f", 0.1397, 0.4443, 0.5045], ["P", "8f", 0.0966, 0.109, 0.3605], ["S", "8f", 0.0418, 0.0842, 0.8748], ["S", "8f", 0.0626, 0.3836, 0.0646], ["S", "8f", 0.0647, 0.3572, 0.3483], ["S", "8f", 0.0656, 0.3709, 0.6262], ["S", "8f", 0.1364, 0.0913, 0.2268], ["S", "8f", 0.1522, 0.1144, 0.4895], ["S", "8f", 0.156, 0.344, 0.8586], ["S", "8f", 0.2106, 0.3582, 0.0987], ["S", "8f", 0.2105, 0.452, 0.3709], ["S", "8f", 0.2141, 0.3914, 0.6447]], "relaxed_in": "r²SCAN+rVV10", "starting_structure": "a calculated one from the Materials Project", "slab": {"atoms": 112, "thickness_A": 24.1, "surface_cell": {"a": 7.73, "b": 12.95, "gamma": 90.0}}}, "values": {"surface_energy_J_per_m2": 0.16, "cleavage_energy_meV_per_A2": 19.5, "ionisation_energy_eV": 5.39, "electron_affinity_eV": 3.85, "ionisation_energy_hse06_eV": 5.74, "electron_affinity_hse06_eV": 3.5, "gap_at_face_eV": 1.55, "tensile_surface_stress_averaged_over_directions_N_per_m": 0.0, "outer_atoms_move_out_from_slab_middle_A": {"S": 0.02}}, "ground_state": {"method": "r²SCAN+rVV10", "program": "dft", "energy_above_hull_meV_per_atom": 0, "magnetic_order": "none"}, "notes_on_the_results": {"notes": ["Another cut of this face gives 0.24 J/m²."]}, "run_times": {"this_property": ["The learned potential PET-OMat, first guess at the structure, which DFT may not use (56 atoms): 15 s on 4 vCPUs (AMD EPYC).", "The learned potential PET-OMat, screening and relaxations of candidate slabs, 4 runs: from 3.4 min (at most 128 atoms, 1 face) to 11 min (at most 128 atoms, 12 faces) on 16 vCPUs (AMD EPYC), summing to 23 min.", "r²SCAN+rVV10 relaxation in a fixed cell, 7 runs (cell with vacuum): from 44 s (56 atoms, 6 k-points, 6 steps) to 3.0 min (168 atoms, 4 k-points, 7 steps) on 16 vCPUs (AMD EPYC), summing to 11 min.", "r²SCAN+rVV10 single point, 13 runs: from 12 s (56 atoms, 2 k-points, cell with vacuum) to 1.9 min (168 atoms, 4 k-points, cell with vacuum) on 16 vCPUs (AMD EPYC), summing to 8.2 min.", "r²SCAN+rVV10 single point with band energies, 5 runs: from 13 s (56 atoms, 9 k-points, bands at 1 k-point) to 4.8 min (168 atoms, 4 k-points, bands at 14 k-points, cell with vacuum) on 16 vCPUs (AMD EPYC), summing to 8.8 min.", "HSE06 single point with band energies (56 atoms, 6 k-points, bands at 2 k-points): 42 s on 32 vCPUs (AMD EPYC).", "HSE06 single point, 3 runs (cell with vacuum): from 44 s (56 atoms, 2 k-points) to 90 s (112 atoms, 1 k-point) on 16 vCPUs (AMD EPYC), summing to 3.0 min.", "Together these used 15 vCPU-hours.", "These runs were for 4 cuts of its faces together."]}}